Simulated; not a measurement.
{"material": "amorphous La₀.₈Zr₀.₂O₁.₆ on Si₃Ge", "family": "amorphous insulators on silicon, germanium and other cubic channels", "design": {"channel": "Si3Ge", "host": "La", "guest": "Zr", "share": 0.2, "nitrogen": 0}, "what": "one periodic stack of amorphous La₀.₈Zr₀.₂O₁.₆ and Si₃Ge(001), with two interfaces", "formula": "La32Zr8Ge24O80Si64", "method": "A stack is periodic, with two abrupt interfaces on Si₃Ge(001), and has no native oxide, interlayer, hydrogen or fixed charge. The insulator has just enough extra anions to take the electrons of the faces' cut bonds. The channel is an unstrained, ordered cell of eight atoms, and not a random alloy. The insulator was melted and quenched between the faces by the learned potential PET-MAD, with every mass set to 25 u, under restraints that keep the channel whole, its back bonds free of anions, the anions apart and the film unpolarised. Then r²SCAN relaxed it for up to about eight steps at one k-point, with the channel's inner planes held, and lined up the two sides by the potentials at their atoms. The insulator's edges are medians over 6 cells of the glass alone, which PET-MAD quenched and r²SCAN relaxed. They are from PBE0 with 1/ε∞ of exact exchange, in one snapshot of PET-MAD's zero-point and 300 K vibrations. The channel's edges are HSE06's at r²SCAN's lattice, with the valence edge raised as spin–orbit coupling raises r²SCAN's. The code is our DFT code, but for the channel's lattice and spin–orbit shift and the glass's ε∞, which are VASP's.", "check_against_measurements": {"summary": "This method failed its check, against internal photoemission from one group on 12 channels and photoemission from seven groups on silicon. Between channels, a change in the insulator's conduction edge over the channel's valence edge was 0.68 eV off (root mean square), where 0.5 was allowed and predicting no change gives 0.70. A change of insulator was 0.69 eV off for electrons, against 0.64, and 0.87 for holes, against 0.92. Without silica, both were about twice as far off as predicting no change. Against internal photoemission, the conduction edges of insulators other than silica lay 0.5 eV too low on silicon, on average, and 0.5 eV too high on germanium. Barriers for holes were 0.7 eV too high on average, and Al₂O₃'s and HfO₂'s on silicon 0.9 to 2.3 eV too high. Nine of the alloy channels weren't compared, SiGe among them. The channel's gap, which the barrier for electrons subtracts, is unchecked, as are the density, the permittivity and the bonds.", "properties": {}}, "caveats": ["The potential feels no long-range field, and it sets where the ions near the interface end up, and so the interface's dipole. Melting eight pairs again in r²SCAN moved their mean barriers by up to 0.7 eV, and the standard errors leave that out.", "A stack has a gap if r²SCAN gives it over 0.3 eV at its one k-point. The others are averaged in, and the mean is unsound if they are the majority.", "By our own rule, a cell is partly crystallised if its cations' strongest Bragg peak is over half a perfect crystal's. Glassy ones have 0.15 to 0.4 of it, and some lie between.", "The hybrid's gaps of these glasses can miss those of real films by about 2 eV either way. Silica's is 9.9 eV against a measured 8.9 (Afanas'ev and Stesmans, 2000)."], "against_photoemission": "This very pair wasn't compared. In the check's AlLaO₃ on Si, the insulator's conduction edge over the channel's valence edge is within 0.1 eV of one group's measured value, and the barrier for holes is 0.36 eV above what follows from that group's gap of the insulator. In the check's LaLuO₃ on Si, the insulator's conduction edge over the channel's valence edge is 0.12 eV below one group's measured value, and the barrier for holes is 0.21 eV above what follows from that group's gap of the insulator. In the check's LaScO₃ on Si, the insulator's conduction edge over the channel's valence edge is 0.18 eV below one group's measured value, and the barrier for holes is within 0.1 eV of what follows from that group's gap of the insulator. This design may miss by another amount.", "this_stack": {"electron_barrier_ev": 2.299, "hole_barrier_ev": 2.261, "r2scan_gap_at_one_k_point_ev": 1.186}, "mean_of_all_stacks": {"electron_barrier_ev": 2.069, "hole_barrier_ev": 2.49, "percent_with_a_gap": 100.0}, "partly_crystallised": false, "strongest_bragg_peak_of_the_cations": 0.306, "mean_atom_of_the_channel_faces": {"bonds_to_insulator_anions": 2.0, "bonds_to_insulator_cations": 0.0, "bonds_along_the_face": 0.0, "share_with_under_four_bonds": 0.0}, "largest_force_left_ev_angstrom": 0.185, "quench_ps": 13.8, "structure_from_learned_potential": {"lattice_angstrom": [[10.99, 0.0, 0.0], [0.0, 10.99, 0.0], [0.0, 0.0, 31.416]], "sites_fractional": [["Si", 0.0131, 0.0249, 0.4351], ["Si", 0.2232, 0.2284, 0.4403], ["Si", 0.9729, 0.4819, 0.4417], ["Si", 0.282, 0.7746, 0.437], ["Si", 0.4755, 0.9884, 0.4365], ["Si", 0.7789, 0.2689, 0.4347], ["Si", 0.5244, 0.5236, 0.4392], ["Si", 0.7268, 0.7322, 0.4378], ["Ge", 0.1183, 0.375, 0.3975], ["Si", 0.3678, 0.1287, 0.3951], ["Ge", 0.1244, 0.8729, 0.3959], ["Si", 0.3829, 0.6284, 0.3947], ["Ge", 0.6233, 0.3732, 0.3962], ["Si", 0.8813, 0.1317, 0.3906], ["Ge", 0.6189, 0.875, 0.3947], ["Si", 0.8739, 0.6259, 0.3963], ["Si", 0.0037, 0.2541, 0.3484], ["Ge", 0.2492, 0.0009, 0.3496], ["Si", 0.9986, 0.7475, 0.3513], ["Ge", 0.2503, 0.5017, 0.3521], ["Si", 0.4979, 0.2487, 0.3514], ["Ge", 0.7496, 0.0009, 0.3503], ["Si", 0.4997, 0.7502, 0.3489], ["Ge", 0.7503, 0.5002, 0.3503], ["Si", 0.1236, 0.1264, 0.3061], ["Si", 0.3764, 0.3736, 0.3061], ["Si", 0.1236, 0.6264, 0.3061], ["Si", 0.3764, 0.8736, 0.3061], ["Si", 0.6236, 0.1264, 0.3061], ["Si", 0.8764, 0.3736, 0.3061], ["Si", 0.6236, 0.6264, 0.3061], ["Si", 0.8764, 0.8736, 0.3061], ["Si", 0.9986, 0.0014, 0.2633], ["Si", 0.2514, 0.2486, 0.2633], ["Si", 0.9986, 0.5014, 0.2633], ["Si", 0.2514, 0.7486, 0.2633], ["Si", 0.4986, 0.0014, 0.2633], ["Si", 0.7514, 0.2486, 0.2633], ["Si", 0.4986, 0.5014, 0.2633], ["Si", 0.7514, 0.7486, 0.2633], ["Ge", 0.1236, 0.3736, 0.2196], ["Si", 0.3764, 0.1264, 0.2196], ["Ge", 0.1236, 0.8736, 0.2196], ["Si", 0.3764, 0.6264, 0.2196], ["Ge", 0.6236, 0.3736, 0.2196], ["Si", 0.8764, 0.1264, 0.2196], ["Ge", 0.6236, 0.8736, 0.2196], ["Si", 0.8764, 0.6264, 0.2196], ["Si", 0.9986, 0.2486, 0.1749], ["Ge", 0.2514, 0.0014, 0.1749], ["Si", 0.9986, 0.7486, 0.1749], ["Ge", 0.2514, 0.5014, 0.1749], ["Si", 0.4986, 0.2486, 0.1749], ["Ge", 0.7514, 0.0014, 0.1749], ["Si", 0.4986, 0.7486, 0.1749], ["Ge", 0.7514, 0.5014, 0.1749], ["Si", 0.1236, 0.1264, 0.1312], ["Si", 0.3764, 0.3736, 0.1312], ["Si", 0.1236, 0.6264, 0.1312], ["Si", 0.3764, 0.8736, 0.1312], ["Si", 0.6236, 0.1264, 0.1312], ["Si", 0.8764, 0.3736, 0.1312], ["Si", 0.6236, 0.6264, 0.1312], ["Si", 0.8764, 0.8736, 0.1312], ["Si", 0.0003, 0.0002, 0.0892], ["Si", 0.256, 0.2435, 0.088], ["Si", 0.0026, 0.4976, 0.0866], ["Si", 0.2565, 0.7433, 0.087], ["Si", 0.5042, 0.9953, 0.087], ["Si", 0.7547, 0.2459, 0.0871], ["Si", 0.5001, 0.499, 0.088], ["Si", 0.7587, 0.7426, 0.0888], ["Ge", 0.1308, 0.3679, 0.0436], ["Si", 0.3809, 0.1188, 0.0429], ["Ge", 0.1215, 0.8672, 0.0467], ["Si", 0.3855, 0.6236, 0.0414], ["Ge", 0.6215, 0.3667, 0.0443], ["Si", 0.8864, 0.1257, 0.0434], ["Ge", 0.6309, 0.8605, 0.0449], ["Si", 0.8821, 0.624, 0.0419], ["Si", 0.0279, 0.2279, 0.9987], ["Ge", 0.2349, 0.001, 0.0005], ["Si", 0.9935, 0.7635, 0.9987], ["Ge", 0.2745, 0.4773, 0.9973], ["Si", 0.4887, 0.2542, 0.9988], ["Ge", 0.7778, 0.9748, 0.0022], ["Si", 0.5271, 0.7274, 0.9973], ["Ge", 0.7329, 0.5109, 0.9999], ["O", 0.7431, 0.2001, 0.4793], ["O", 0.895, 0.064, 0.7933], ["O", 0.5038, 0.1991, 0.6929], ["La", 0.2686, 0.5077, 0.5098], ["O", 0.7835, 0.4502, 0.9506], ["O", 0.5737, 0.8591, 0.8019], ["Zr", 0.77, 0.3192, 0.5325], ["La", 0.7873, 0.2254, 0.9117], ["O", 0.4697, 0.8155, 0.9627], ["La", 0.0942, 0.0689, 0.5368], ["Zr", 0.3257, 0.8534, 0.5386], ["O", 0.8918, 0.8616, 0.9803], ["La", 0.2763, 0.5052, 0.8131], ["La", 0.7735, 0.4404, 0.6886], ["O", 0.3435, 0.8283, 0.8741], ["O", 0.2648, 0.5224, 0.7355], ["O", 0.7059, 0.5688, 0.8166], ["La", 0.8456, 0.1116, 0.7242], ["Zr", 0.5786, 0.2059, 0.6359], ["La", 0.3583, 0.1606, 0.8115], ["O", 0.734, 0.4789, 0.5555], ["O", 0.6454, 0.1203, 0.7767], ["O", 0.1344, 0.8663, 0.543], ["La", 0.054, 0.9193, 0.8041], ["O", 0.1155, 0.9142, 0.7289], ["La", 0.6613, 0.6913, 0.7581], ["O", 0.4984, 0.9118, 0.5562], ["O", 0.8251, 0.3245, 0.7499], ["O", 0.6298, 0.625, 0.4504], ["O", 0.4331, 0.8422, 0.6857], ["O", 0.927, 0.2944, 0.5574], ["La", 0.1993, 0.0807, 0.6974], ["O", 0.5436, 0.1993, 0.9552], ["La", 0.9634, 0.7688, 0.7065], ["O", 0.8566, 0.6497, 0.6498], ["O", 0.1423, 0.6905, 0.6675], ["O", 0.9101, 0.7198, 0.5641], ["O", 0.7472, 0.8991, 0.7385], ["O", 0.0507, 0.1922, 0.7295], ["O", 0.2526, 0.9444, 0.9477], ["O", 0.2345, 0.7248, 0.4828], ["O", 0.8574, 0.0077, 0.5658], ["O", 0.3438, 0.0462, 0.7492], ["O", 0.8559, 0.8352, 0.8245], ["O", 0.1278, 0.1241, 0.9827], ["Zr", 0.1905, 0.768, 0.9062], ["La", 0.7245, 0.9913, 0.511], ["La", 0.8346, 0.8579, 0.8992], ["O", 0.9782, 0.2908, 0.956], ["O", 0.4069, 0.6806, 0.7881], ["O", 0.1592, 0.0982, 0.8256], ["Zr", 0.7254, 0.9731, 0.8084], ["O", 0.7309, 0.0162, 0.9504], ["La", 0.4372, 0.1899, 0.5315], ["O", 0.0843, 0.7153, 0.7748], ["O", 0.3093, 0.8398, 0.6052], ["O", 0.0752, 0.4354, 0.7914], ["O", 0.3801, 0.8802, 0.4546], ["O", 0.6031, 0.0062, 0.6418], ["O", 0.7761, 0.7976, 0.4806], ["O", 0.6228, 0.7736, 0.8854], ["La", 0.537, 0.0037, 0.7228], ["La", 0.4196, 0.3491, 0.9024], ["O", 0.2615, 0.3281, 0.8561], ["O", 0.0701, 0.7126, 0.958], ["La", 0.996, 0.2507, 0.8173], ["O", 0.584, 0.3959, 0.6409], ["O", 0.4321, 0.3477, 0.7835], ["O", 0.2951, 0.0375, 0.5271], ["O", 0.8657, 0.38, 0.4571], ["La", 0.6493, 0.3576, 0.795], ["O", 0.1227, 0.1517, 0.6054], ["Zr", 0.4772, 0.7389, 0.8454], ["O", 0.0342, 0.5392, 0.484], ["Zr", 0.492, 0.8702, 0.6226], ["O", 0.3586, 0.6618, 0.555], ["O", 0.9693, 0.3874, 0.6512], ["O", 0.9047, 0.3961, 0.8653], ["Zr", 0.2448, 0.6593, 0.6153], ["O", 0.1187, 0.1225, 0.4528], ["O", 0.3773, 0.393, 0.5586], ["La", 0.2415, 0.3278, 0.6118], ["O", 0.1484, 0.5336, 0.5812], ["O", 0.4558, 0.5631, 0.8675], ["O", 0.6044, 0.7337, 0.6147], ["O", 0.611, 0.4935, 0.7323], ["O", 0.9117, 0.9696, 0.6612], ["La", 0.0858, 0.4064, 0.7172], ["O", 0.4679, 0.4733, 0.4824], ["La", 0.8063, 0.8346, 0.6148], ["La", 0.9336, 0.5266, 0.5943], ["O", 0.5373, 0.0534, 0.477], ["O", 0.6217, 0.6232, 0.977], ["O", 0.6567, 0.2121, 0.5648], ["O", 0.4155, 0.187, 0.6047], ["O", 0.39, 0.3587, 0.9818], ["La", 0.5146, 0.9839, 0.9192], ["O", 0.8557, 0.6156, 0.7417], ["O", 0.0782, 0.8888, 0.8832], ["O", 0.3857, 0.1244, 0.8856], ["O", 0.2663, 0.282, 0.4857], ["O", 0.6959, 0.0274, 0.8682], ["La", 0.6811, 0.5564, 0.8917], ["O", 0.6246, 0.3399, 0.873], ["O", 0.2285, 0.5028, 0.9446], ["O", 0.2459, 0.301, 0.6834], ["O", 0.7573, 0.2222, 0.6631], ["O", 0.3613, 0.5445, 0.6389], ["O", 0.1385, 0.6312, 0.8702], ["La", 0.9138, 0.1591, 0.6194], ["La", 0.9379, 0.5991, 0.8152], ["La", 0.532, 0.5355, 0.5854], ["O", 0.8736, 0.6493, 0.8926], ["La", 0.155, 0.0973, 0.9014], ["O", 0.9542, 0.136, 0.8826], ["La", 0.4277, 0.4066, 0.7068], ["La", 0.2738, 0.739, 0.7311], ["O", 0.952, 0.979, 0.4795], ["La", 0.9974, 0.7568, 0.5027], ["La", 0.0082, 0.4981, 0.9224]]}, "structure_after_r2scan": {"lattice_angstrom": [[10.99, 0.0, 0.0], [0.0, 10.99, 0.0], [0.0, 0.0, 31.416]], "sites_fractional": [["Si", 0.0137, 0.0284, 0.4341], ["Si", 0.2213, 0.2297, 0.4402], ["Si", 0.9756, 0.4852, 0.4381], ["Si", 0.2775, 0.7777, 0.4379], ["Si", 0.4725, 0.9905, 0.437], ["Si", 0.7755, 0.278, 0.4345], ["Si", 0.5176, 0.5286, 0.4395], ["Si", 0.7235, 0.7312, 0.4356], ["Ge", 0.1197, 0.3752, 0.396], ["Si", 0.3671, 0.1309, 0.3953], ["Ge", 0.1223, 0.875, 0.3958], ["Si", 0.3788, 0.6326, 0.3948], ["Ge", 0.6174, 0.377, 0.3964], ["Si", 0.8771, 0.1346, 0.3913], ["Ge", 0.6167, 0.878, 0.3945], ["Si", 0.8729, 0.6287, 0.3945], ["Si", 0.0026, 0.2533, 0.3481], ["Ge", 0.2499, 0.0015, 0.3496], ["Si", 0.999, 0.7492, 0.3504], ["Ge", 0.2514, 0.5026, 0.3513], ["Si", 0.4973, 0.249, 0.351], ["Ge", 0.7499, 0.0015, 0.35], ["Si", 0.4988, 0.7511, 0.3487], ["Ge", 0.749, 0.4997, 0.3499], ["Si", 0.1236, 0.1264, 0.3061], ["Si", 0.3764, 0.3736, 0.3061], ["Si", 0.1236, 0.6264, 0.3061], ["Si", 0.3764, 0.8736, 0.3061], ["Si", 0.6236, 0.1264, 0.3061], ["Si", 0.8764, 0.3736, 0.3061], ["Si", 0.6236, 0.6264, 0.3061], ["Si", 0.8764, 0.8736, 0.3061], ["Si", 0.9986, 0.0014, 0.2633], ["Si", 0.2514, 0.2486, 0.2633], ["Si", 0.9986, 0.5014, 0.2633], ["Si", 0.2514, 0.7486, 0.2633], ["Si", 0.4986, 0.0014, 0.2633], ["Si", 0.7514, 0.2486, 0.2633], ["Si", 0.4986, 0.5014, 0.2633], ["Si", 0.7514, 0.7486, 0.2633], ["Ge", 0.1236, 0.3736, 0.2196], ["Si", 0.3764, 0.1264, 0.2196], ["Ge", 0.1236, 0.8736, 0.2196], ["Si", 0.3764, 0.6264, 0.2196], ["Ge", 0.6236, 0.3736, 0.2196], ["Si", 0.8764, 0.1264, 0.2196], ["Ge", 0.6236, 0.8736, 0.2196], ["Si", 0.8764, 0.6264, 0.2196], ["Si", 0.9986, 0.2486, 0.1749], ["Ge", 0.2514, 0.0014, 0.1749], ["Si", 0.9986, 0.7486, 0.1749], ["Ge", 0.2514, 0.5014, 0.1749], ["Si", 0.4986, 0.2486, 0.1749], ["Ge", 0.7514, 0.0014, 0.1749], ["Si", 0.4986, 0.7486, 0.1749], ["Ge", 0.7514, 0.5014, 0.1749], ["Si", 0.1236, 0.1264, 0.1312], ["Si", 0.3764, 0.3736, 0.1312], ["Si", 0.1236, 0.6264, 0.1312], ["Si", 0.3764, 0.8736, 0.1312], ["Si", 0.6236, 0.1264, 0.1312], ["Si", 0.8764, 0.3736, 0.1312], ["Si", 0.6236, 0.6264, 0.1312], ["Si", 0.8764, 0.8736, 0.1312], ["Si", 0.999, 0.0018, 0.0892], ["Si", 0.2536, 0.2447, 0.0883], ["Si", 0.9997, 0.5002, 0.0875], ["Si", 0.2538, 0.7456, 0.0875], ["Si", 0.502, 0.9971, 0.0875], ["Si", 0.7526, 0.248, 0.0876], ["Si", 0.4984, 0.4996, 0.0884], ["Si", 0.7566, 0.7449, 0.0894], ["Ge", 0.1247, 0.3701, 0.0456], ["Si", 0.377, 0.1188, 0.0431], ["Ge", 0.1186, 0.8682, 0.0466], ["Si", 0.3812, 0.6254, 0.0428], ["Ge", 0.619, 0.3675, 0.0447], ["Si", 0.8821, 0.1283, 0.0439], ["Ge", 0.6278, 0.8633, 0.0464], ["Si", 0.8788, 0.626, 0.0427], ["Si", 0.0222, 0.234, 0.9997], ["Ge", 0.2275, 0.0054, 0.0006], ["Si", 0.9866, 0.7668, 0.9992], ["Ge", 0.2678, 0.4791, 0.0006], ["Si", 0.4822, 0.2574, 0.9998], ["Ge", 0.7717, 0.9779, 0.0039], ["Si", 0.5209, 0.7322, 0.9996], ["Ge", 0.7274, 0.5153, 0.0015], ["O", 0.7313, 0.2179, 0.4799], ["O", 0.8434, 0.0919, 0.7973], ["O", 0.4553, 0.2038, 0.6978], ["La", 0.2569, 0.5064, 0.5108], ["O", 0.7757, 0.4512, 0.9529], ["O", 0.5468, 0.8588, 0.8064], ["Zr", 0.7299, 0.325, 0.5367], ["La", 0.7588, 0.2318, 0.9139], ["O", 0.4578, 0.823, 0.9672], ["La", 0.0709, 0.0611, 0.5415], ["Zr", 0.3028, 0.8488, 0.5431], ["O", 0.8847, 0.8657, 0.9819], ["La", 0.2432, 0.5128, 0.8175], ["La", 0.735, 0.4395, 0.6927], ["O", 0.3319, 0.8373, 0.8777], ["O", 0.2347, 0.5373, 0.739], ["O", 0.6702, 0.5869, 0.8186], ["La", 0.8294, 0.1133, 0.725], ["Zr", 0.5385, 0.2069, 0.6417], ["La", 0.3373, 0.1512, 0.8122], ["O", 0.698, 0.4847, 0.5601], ["O", 0.5658, 0.1262, 0.7888], ["O", 0.1111, 0.8586, 0.5472], ["La", 0.0149, 0.9468, 0.8052], ["O", 0.0143, 0.9739, 0.7282], ["La", 0.621, 0.7018, 0.759], ["O", 0.4667, 0.9095, 0.5626], ["O", 0.7791, 0.3305, 0.7539], ["O", 0.6282, 0.6249, 0.45], ["O", 0.418, 0.8274, 0.6927], ["O", 0.8878, 0.3056, 0.5609], ["La", 0.1621, 0.1067, 0.703], ["O", 0.5329, 0.2025, 0.9559], ["La", 0.9297, 0.7845, 0.7029], ["O", 0.8295, 0.6627, 0.6474], ["O", 0.1146, 0.6978, 0.6719], ["O", 0.8861, 0.7119, 0.5601], ["O", 0.7037, 0.9319, 0.7432], ["O", 0.0232, 0.2271, 0.737], ["O", 0.2388, 0.954, 0.9474], ["O", 0.2316, 0.7309, 0.4844], ["O", 0.8381, 0.0135, 0.5604], ["O", 0.2934, 0.0167, 0.7525], ["O", 0.825, 0.8537, 0.8258], ["O", 0.1247, 0.1317, 0.9858], ["Zr", 0.1705, 0.7884, 0.9064], ["La", 0.7319, 0.9984, 0.5008], ["La", 0.8096, 0.867, 0.9002], ["O", 0.978, 0.2921, 0.9555], ["O", 0.3771, 0.6849, 0.7927], ["O", 0.13, 0.1197, 0.8262], ["Zr", 0.6841, 0.9907, 0.8114], ["O", 0.718, 0.0206, 0.9536], ["La", 0.416, 0.1783, 0.5359], ["O", 0.0567, 0.7511, 0.7736], ["O", 0.2796, 0.8373, 0.6105], ["O", 0.0379, 0.4634, 0.7928], ["O", 0.3774, 0.8823, 0.4529], ["O", 0.5552, 0.0121, 0.6479], ["O", 0.7755, 0.7969, 0.4779], ["O", 0.6024, 0.7729, 0.8899], ["La", 0.5005, 0.008, 0.7258], ["La", 0.3831, 0.3611, 0.9042], ["O", 0.1907, 0.3518, 0.8712], ["O", 0.0631, 0.7166, 0.9586], ["La", 0.9636, 0.2729, 0.8175], ["O", 0.547, 0.3973, 0.6472], ["O", 0.3859, 0.3512, 0.791], ["O", 0.2697, 0.0323, 0.5288], ["O", 0.8684, 0.3859, 0.4523], ["La", 0.6086, 0.3662, 0.7996], ["O", 0.0818, 0.1533, 0.6096], ["Zr", 0.4589, 0.7359, 0.8498], ["O", 0.0371, 0.5399, 0.4808], ["Zr", 0.4594, 0.866, 0.6287], ["O", 0.3313, 0.6593, 0.5599], ["O", 0.9274, 0.3958, 0.6555], ["O", 0.8704, 0.4077, 0.8666], ["Zr", 0.2118, 0.6586, 0.6188], ["O", 0.1151, 0.1268, 0.4527], ["O", 0.3544, 0.3898, 0.5606], ["La", 0.2095, 0.3295, 0.6132], ["O", 0.1193, 0.531, 0.584], ["O", 0.4293, 0.561, 0.8709], ["O", 0.5707, 0.7299, 0.6184], ["O", 0.573, 0.5007, 0.7368], ["O", 0.8566, 0.9596, 0.6542], ["La", 0.0528, 0.4358, 0.7184], ["O", 0.4581, 0.4832, 0.483], ["La", 0.7698, 0.8273, 0.6066], ["La", 0.9028, 0.5255, 0.596], ["O", 0.5298, 0.0521, 0.4792], ["O", 0.6161, 0.6283, 0.9793], ["O", 0.6271, 0.2167, 0.5712], ["O", 0.3793, 0.1866, 0.6082], ["O", 0.3847, 0.3642, 0.9853], ["La", 0.4857, 0.9903, 0.9198], ["O", 0.8213, 0.6342, 0.7418], ["O", 0.0551, 0.9045, 0.8835], ["O", 0.3544, 0.1394, 0.8867], ["O", 0.2656, 0.2837, 0.4852], ["O", 0.66, 0.0326, 0.8731], ["La", 0.6696, 0.5582, 0.8942], ["O", 0.5984, 0.3488, 0.8766], ["O", 0.2204, 0.4995, 0.9483], ["O", 0.208, 0.3157, 0.6853], ["O", 0.7187, 0.2187, 0.6669], ["O", 0.3242, 0.5407, 0.6426], ["O", 0.1255, 0.6437, 0.8717], ["La", 0.8679, 0.1578, 0.6188], ["La", 0.9037, 0.6262, 0.8143], ["La", 0.5003, 0.5348, 0.591], ["O", 0.8588, 0.6596, 0.8922], ["La", 0.1234, 0.1248, 0.9022], ["O", 0.9219, 0.1435, 0.8832], ["La", 0.3914, 0.4177, 0.7101], ["La", 0.2499, 0.7523, 0.7374], ["O", 0.9508, 0.9791, 0.478], ["La", 0.9878, 0.7508, 0.502], ["La", 0.0083, 0.4976, 0.9167]]}, "definitions": "The barrier for holes is the channel's valence edge less the insulator's, and that for electrons is the insulator's conduction edge less the channel's. By our own rule, the glass's valence edge passes over one filled level for every 20 anions, which in oxides usually puts it 0.2 to 0.7 eV under the highest, and with nitrogen can put it further. Its conduction edge passes over up to as many empty levels that are spread over fewer than ten atoms.", "run_times": ["r²SCAN and HSE06 on the channel's crystal in our DFT code (8 atoms): 120 s on 16 vCPUs (Intel Xeon).", "melt, quench and vibrations of the glass with PET-MAD, 6 runs (91 atoms): 1,679 to 1,784 s each on 4 vCPUs (AMD EPYC).", "r²SCAN relaxation of the glass in our DFT code, 6 runs (91 atoms): 136 to 759 s each on 16 vCPUs (AMD EPYC, Intel Xeon).", "levels of the glass in our DFT code, once with HSE06 and twice with dielectric-dependent PBE0, 6 runs (91 atoms): 269 to 463 s each on 16 vCPUs (AMD EPYC, Intel Xeon).", "melt and quench of the insulator on the channel with PET-MAD, 10 runs (208 atoms): 804 to 1,732 s each on 16 vCPUs (AMD EPYC, Intel Xeon).", "r²SCAN relaxation of the stack in our DFT code, 10 runs (208 atoms): 160 to 319 s each on 16 vCPUs (AMD EPYC, Intel Xeon)."]}